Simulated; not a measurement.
{"formula": "KTl2Zn2F7", "space_group": "I4/mmm", "property": "lattice thermal conductivity", "of": {"temperature_K": 600}, "method": {"name": "the phonons' Boltzmann equation by relaxation times, with three-phonon and isotope scattering, and wave-like tunnelling between branches, on forces from r²SCAN", "program": "The DFT code and phono3py 4.13, with our own scripts for the force constants", "known_error": "In our tests near 300 K, some in PBEsol, crystals that were too anharmonic for this method or had imaginary modes came out at 0.3 to 4 times the measured value."}, "notes": ["The crystal is taken as perfectly ordered, and any mixing of its elements on one kind of site, as in a solid solution, would usually lower the conductivity, and greatly if their masses differ widely.", "An element's sites are numbered in the order in which the structure lists them.", "Wavevectors q are in the reciprocal axes of the conventional cell.", "The vibrations are calculated without spin–orbit coupling, which can shift them with such heavy atoms.", "The remaining notes are on the crystal's structure and ground state.", "Without spin–orbit coupling, the gap in r²SCAN of a halide of Tl or Pb is typically about 10% too narrow.", "With spin–orbit coupling a gap in r²SCAN is usually too narrow, so it needn't be nearer the real one than the gap without."], "caution": "Some of these results are doubtful; see the notes after them.", "structure": {"cell": {"a": 4.077, "c": 22.045}, "sites": [["K", "2a", 0, 0, 0], ["Tl", "4e", 0, 0, 0.1849], ["Zn", "4e", 0, 0, 0.4082], ["F", "2b", 0, 0, 0.5], ["F", "4e", 0, 0, 0.3178], ["F", "8g", 0, 0.5, 0.0901]], "relaxed_in": "r²SCAN", "starting_structure": "a calculated one, made by putting other elements into a structure from the Materials Project or the Crystallography Open Database and relaxing it with the learned potential PET-OMat"}, "values": {"conductivity_W_per_m_K": null}, "ground_state": {"method": "r²SCAN", "program": "dft", "energy_above_hull_meV_per_atom": 0, "magnetic_order": "none"}, "notes_on_the_results": {"notes": ["The conductivity isn't settled, since the fitted force constants give imaginary phonons, among them one of 12i cm⁻¹ at the zone-boundary point q = (0, 0, 1) (in the Brillouin zone of I4/mmm), moving the atoms mostly perpendicular to c, with 38% of its kinetic energy on F (19% on F3 and 15% on F2), 28% on Zn and 25% on Tl, so the crystal may be unstable at 0 K in this method, though the error from the fit or the k-points can be as large in a soft mode.", "With the imaginary modes simply left out, phono3py gives 0.82 W/(m K) at 600 K, as a mean over directions, with principal values from 0.54 to 0.96. That is by relaxation times and tunnelling, and without four-phonon scattering. It may be far off, and counts as no value. In our test in DFT, five real crystals with modes of up to 110i cm⁻¹ came out at 0.3 to 1.9 times their measured conductivities.", "Its harmonic spectrum, by frozen waves, leaves it unsettled whether any mode is imaginary. The lowest came out at 4i cm⁻¹ at the zone-boundary point q = (0, 0, 1)."]}, "run_times": {"this_property": ["Drawing of randomly displaced supercells: 2 s on 4 vCPUs (Intel Xeon).", "r²SCAN single point, 48 runs: from 4 s (48 atoms, 12 k-points) to 30 s (60 atoms, 2×2×2 k-mesh) on 16 vCPUs, summing to 10 min.", "r²SCAN single point, 32 runs: from 17 s (36 atoms, 6 k-points) to 29 s (36 atoms, 12 k-points) on 4 vCPUs (Intel Xeon), summing to 13 min.", "r²SCAN DFPT permittivity and Born charges with their ground state (12 atoms, 49 k-points, further k-points of its own for the field's response): 32 s on 4 vCPUs (Intel Xeon).", "phono3py, harmonic phonons, after a fit of force constants to given forces (12 atoms, 726 q-points): 37 s on 16 vCPUs (Intel Xeon).", "phono3py, phonon Boltzmann transport by relaxation times with three-phonon scattering, after a fit of force constants to given forces (12 atoms, 726 q-points): 2.2 min on 16 vCPUs (Intel Xeon).", "Together these used 4.3 vCPU-hours."]}}